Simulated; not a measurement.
{"formula": "AgBS2", "space_group": "R3c", "property": "second-order optical susceptibility", "method": {"name": "r²SCAN perturbation theory to third order, for the electrons at low frequency with the ions held", "program": "The DFT code, with our own scripts for the figures over directions", "known_error": "In our tests on 17 crystals with gaps over 1.5 eV in r²SCAN, a main entry was typically 15% from the one measured with infrared light and at worst 3 times it, in NaNO₂, and small entries were far rougher."}, "notes": ["The response has local fields but no excitons, and keeps r²SCAN's own gap, which is about 2.3 eV on its k-mesh, though a mesh can miss the band edges.", "d is half of χ⁽²⁾, in Voigt's notation with x along a and z along c. Symmetry, and Kleinman's at low frequency, gives the entries that aren't listed, and all change sign in the inverted crystal.", "A powder's d is Kurtz and Perry's root mean square over orientations, which ignores phase matching. The largest d is a size, without its sign.", "Miller's ratio is the powder's d over the cube of the mean linear susceptibility.", "The remaining notes are on the crystal's structure and ground state.", "r²SCAN puts Cu's and Ag's filled d levels too high, so such a compound's gap is typically 0.6 to 1.1 eV too narrow, and can close."], "caution": "The crystal's structure or ground state is in some doubt; see the notes after the results.", "structure": {"cell": {"a": 15.517, "c": 7.322}, "sites": [["Ag", "18b", 0.0131, 0.4686, 0], ["B", "18b", 0.021, 0.1208, 0.6265], ["S", "18b", 0.0429, 0.2461, 0.6417], ["S", "18b", 0.131, 0.0229, 0.1217]], "relaxed_in": "r²SCAN", "starting_structure": "a guess, made by putting other elements into another crystal's structure, and relaxing or resizing it with learned potentials"}, "values": {"powder_d_pm_per_V": 15.4, "largest_d_with_pump_and_harmonic_polarised_alike_pm_per_V": 23.2, "light_polarised_for_that_d": "at θ = 68° from z and φ = 30° from x", "d_pm_per_V": {"d22": 17.0, "d31": -9.83, "d33": -2.29}, "refractive_indices_for_light_polarised": {"across c": 2.376, "along c": 2.001}, "miller_ratio_pm_per_V": 0.224}, "ground_state": {"method": "r²SCAN", "program": "dft", "energy_above_hull_meV_per_atom": 0, "magnetic_order": "none"}, "notes_on_the_results": {"notes": ["The remaining notes are on the crystal's structure and ground state.", "Only estimates put some other structures of this formula higher, so one may still be lower. They rest partly on stored DFT results in the DFT code's r²SCAN+rVV10, shifted by a fit to the scale of the DFT code's r²SCAN, and partly on a structure that a learned potential relaxed, and DFT didn't."]}, "run_times": {"this_property": ["r²SCAN DFPT Raman tensors and χ⁽²⁾ with their ground state (24 atoms, 4×4×4 k-mesh, further k-points of its own for the field's response): 2.7 min on 16 vCPUs (AMD EPYC)."]}}